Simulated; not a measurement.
{"property": "XPS core-level shifts at a defect", "host": "wurtzite GaN", "formula": "GaN", "space_group": "P6_3mc", "defect": "F on a site of N next to Sc on a site of Ga", "symbol": "F_N–Sc_Ga(+2)", "charge": 2, "series": ["Core-level shifts of F in wurtzite GaN", "Core-level shifts of Sc in wurtzite GaN", "Core-level shifts of the host's atoms around a guest on a site of N next to Sc on a site of Ga in wurtzite GaN"], "method": "Every value is calculated by DFT, and not measured, in the plane-wave PAW program VASP 6.6.1. The cell has 156 sites, on a lattice from r²SCAN in our DFT code, with one mean-value k-point, a cutoff of 410 eV, a finer grid for the density than usual and the PAW files F, Ga_d_GW, N and Sc_sv. The start is the lowest state of this charge in an earlier search of many sites, shapes and spins, in r²SCAN and HSE06. Its relaxation is in the meta-GGA r²SCAN, as a closed shell. That state's bonds, charges and core levels are used to choose at most three atoms, within 5.5 Å of the defect. On that structure, r²SCAN, the screened hybrid HSE06 and the GGA PBEsol give each one's binding energy as the difference of two total energies (ΔSCF), without and with a whole core hole. Its electron leaves the cell, the valence electrons relax, and the atoms and the other core electrons are held. The hole has no spin, and there is no spin–orbit coupling. Such an energy holds a constant of the PAW file, so only its shift is given, from a reference in the same supercell. Our own code aligns each cell with the perfect one by its far atoms' core levels, and takes out the potential of a charged defect's images, as Kumagai and Oba's point charges (Phys. Rev. B 89, 195205) in the crystal's calculated static permittivity. Bader charges are from critic2, with the smooth valence density summed in the whole density's basins, so they can differ from all-electron ones. The warm-ups start from neutral atoms' density, which in a charged cell draws a harmless warning from VASP's mixer (BRMIX).", "definitions": "A positive shift is to a higher binding energy. It's that between two peaks of one sample, with one Fermi level, in the limit of few defects. A defect that moves the Fermi level also moves all the peaks together, which isn't counted. A charged defect's own potential is counted, with no screening by free carriers or by a nearby defect of the other sign. The initial-state part is from the Kohn–Sham core level in the ground state, and the screening part is the rest, which is negative where the electrons screen the hole better than at the reference. The final state is the one that an SCF with a closed shell reached, and there are no satellites, widths or intensities. Few atoms lie beside a dilute defect, so a shift doesn't show that its peak could be seen. A small v is a vacancy.", "lab_check": "This method missed its lab check, whose mark was a mean miss of 25%. On 36 shifts of a host's atom with one or two known bonds changed, r²SCAN's mean miss was 0.63 eV, or 56% of the measured shifts' mean size (59% in HSE06 and 52% in PBEsol). Of the 34 that were measured at 0.3 eV or more, it gave 33 the right sign and 1 almost no shift, but it gave the smaller shift of Si–H in silicon the wrong sign. All are lines of O, C, Si, Ge or As, so no metal's line was checked, and none was measured at a lone defect in a bulk crystal. They are of the same bond at a surface, at an interface or in a film, where its strain, screening and charge differ. Our shift was too large in 13 of the 14 where our defect was charged (mostly O–H), and too small in 15 of the 22 where it was neutral. On 6 shifts between two forms of a guest, mostly in heavily doped or implanted samples, r²SCAN's mean miss was 2.55 eV (89%), with every sign right. Most of that miss is from two shifts in SiO₂ between forms of opposite charge, which it made about 2.5 times too large.", "known_error": "In our tests in r²SCAN, a cell about twice as large moved 35 shifts at 16 charged defects by a mean 0.02 eV (1.5% of their mean size) and at most 0.08, and 12 shifts at 6 neutral ones by a mean 0.04 eV (6%) and at most 0.15, at a deep defect in silicon. A cutoff of 600 eV with harder PAW files for the light elements moved 20 shifts by a mean 0.01 eV (0.7%). Like atoms' core levels in the perfect cells differ by up to 0.04 eV, and mostly by under 0.01, so a shift of under 0.1 eV means little. Searching 61 defects again, with three times the random moves, found a lower state at 7 of their 183 stable charges (4%).", "lines": [{"line": "F 1s", "atom": "F1", "which": "the defect's own F", "neighbours_in_r²SCAN": "1 Sc at 2.09 Å and 3 Ga at 2.19 to 2.31 Å", "Bader_charge_in_r²SCAN_e": -0.83, "against": "the line of F_N(+2) in the same crystal", "shift_eV": {"r²SCAN": 0.49, "HSE06": 0.54, "PBEsol": 0.47}, "agreement_between_methods": "The three methods agree on the sign. They span 0.07 eV, or 14% of their mean size.", "parts_in_r²SCAN_eV": {"initial_state": 0.27, "screening": 0.22}, "alignment_and_images_included_in_r²SCAN_eV": 0.0, "reference_sites_in_r²SCAN": [{"neighbours": "4 Ga at 2.19 to 2.28 Å", "Bader_charge_e": -0.83}]}, {"line": "Sc 2p", "atom": "Sc2", "which": "the defect's own Sc", "neighbours_in_r²SCAN": "3 N at 2.02 to 2.05 Å and 1 F at 2.09 Å", "Bader_charge_in_r²SCAN_e": 1.9, "against": "the line of Sc_Ga(0) in the same crystal", "shift_eV": {"r²SCAN": 1.46, "HSE06": 1.52, "PBEsol": 1.4}, "agreement_between_methods": "The three methods agree on the sign. They span 0.12 eV, or 8% of their mean size.", "parts_in_r²SCAN_eV": {"initial_state": 1.56, "screening": -0.1}, "alignment_and_images_included_in_r²SCAN_eV": 0.65, "reference_sites_in_r²SCAN": [{"neighbours": "4 N at 2.06 to 2.07 Å", "Bader_charge_e": 1.87}]}, {"line": "N 1s", "atom": "N5", "which": "the N whose bonds the defect changes most, or one of several such, which is on or near a site of its own, 2.0 Å from the nearest part of the defect", "neighbours_in_r²SCAN": "3 Ga at 1.94 to 1.96 Å and 1 Sc at 2.05 Å", "Bader_charge_in_r²SCAN_e": -1.65, "against": "the line of N in the perfect crystal", "shift_eV": {"r²SCAN": 0.44, "HSE06": 0.45, "PBEsol": 0.42}, "agreement_between_methods": "The three methods agree on the sign. They span 0.03 eV, or 7% of their mean size.", "parts_in_r²SCAN_eV": {"initial_state": 0.43, "screening": 0.01}, "alignment_and_images_included_in_r²SCAN_eV": 0.64, "reference_sites_in_r²SCAN": [{"neighbours": "4 Ga at 1.95 Å", "Bader_charge_e": -1.61}]}], "structure_in_r²SCAN": {"shape": "One F lies on a 4-fold site of N, with 1 Sc at 2.09 Å and 3 Ga at 2.19 to 2.31 Å. One Sc lies on a 4-fold site of Ga, with 3 N at 2.02 to 2.05 Å and 1 F at 2.09 Å. Those two atoms are 2.09 Å apart.", "largest_force_eV_per_Å": 0.03, "triplet_above_the_closed_shell_at_this_structure_and_k_point_eV": 3.06, "nearest_and_most_shifted_atoms": {"columns": "atom, x, y and z (Å from the defect's middle), Bader charge (e), and initial-state shift (eV; F 1s, Ga 2p, N 1s and Sc 2p) from its own site in the perfect crystal, or for one of the defect's own atoms from its reference", "rows": ["F1 -0.869 -0.498 -0.305 -0.83 +0.27", "Sc2 0.869 0.498 0.305 +1.90 +1.56", "N3 0.875 2.431 -0.297 -1.65 +0.35", "N4 2.549 -0.458 -0.297 -1.65 +0.35", "N5 0.871 0.501 2.351 -1.65 +0.43", "Ga6 -2.581 0.638 0.459 +1.61 +1.60", "Ga7 -0.740 -2.551 0.457 +1.60 +1.61", "Ga8 -0.739 -0.426 -2.607 +1.60 +1.59", "N9 -3.932 -0.429 -0.285 -1.60 +0.93", "N10 -2.339 -3.191 -0.284 -1.60 +0.94", "N11 0.887 0.510 -2.815 -1.62 +1.12", "N12 -2.338 0.517 -2.877 -1.60 +0.95", "N13 -0.721 -2.282 -2.877 -1.60 +0.95", "N14 -2.314 0.504 2.325 -1.60 +1.00", "N15 -0.722 -2.255 2.323 -1.60 +1.00", "Ga16 0.878 2.396 -2.242 +1.62 +0.68", "N17 -2.298 2.349 -0.279 -1.60 +1.02", "N18 0.884 -3.161 -0.281 -1.60 +1.02"]}, "references": {"F_N(+2)": "One F lies on a 4-fold site of N, with 4 Ga at 2.19 to 2.28 Å.", "Sc_Ga(0)": "One Sc lies on a 4-fold site of Ga, with 4 N at 2.06 to 2.07 Å."}, "primitive_cell_Å": ["3.1839 0.0000 0.0000", "-1.5920 2.7574 0.0000", "0.0000 0.0000 5.1846"], "supercell_matrix": [[3, -1, 1], [-2, -3, 2], [1, -2, -2]], "nearest_image_Å": 12.6}, "run_times": ["r²SCAN relaxation in VASP, with core levels and a triplet's single point, 3 runs (156 atoms): 599 to 1,429 s each on 16 vCPUs (AMD EPYC, Intel Xeon).", "r²SCAN relaxation of the perfect cell in VASP, with core levels (156 atoms): 701 s on 16 vCPUs (AMD EPYC).", "r²SCAN single point in VASP, and its Bader charges in critic2, 4 runs (156 atoms): 527 to 844 s each on 16 vCPUs (AMD EPYC, Intel Xeon).", "r²SCAN single points without a core hole and with each, in VASP, from a semilocal warm-up, 4 runs (156 atoms): 970 to 3,024 s each on 16 vCPUs (AMD EPYC, Intel Xeon).", "HSE06 single point without a core hole, in VASP, from a semilocal warm-up, 4 runs (156 atoms): 3,015 to 3,532 s each on 16 vCPUs (AMD EPYC).", "HSE06 single point with a core hole, in VASP, from a semilocal warm-up, 6 runs (156 atoms): 1,786 to 3,911 s each on 16 vCPUs (AMD EPYC, Intel Xeon).", "PBEsol single points without a core hole and with each, in VASP, from a semilocal warm-up, 4 runs (156 atoms): 486 to 2,862 s each on 16 vCPUs (AMD EPYC, Intel Xeon).", "PBEsol single point without a core hole, in VASP, from a semilocal warm-up (156 atoms): 181 s on 16 vCPUs (Intel Xeon)."]}